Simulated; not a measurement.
{"material": "amorphous As₃₂Se₄₃Te₂₅", "family": "selector and phase-change alloys", "design": {"base": "Se", "second": "Te", "second_percent": 25, "third": "As", "third_percent": 32, "fourth": null, "fourth_percent": 0}, "nominal_atomic_percent": {"As": 32.0, "Se": 43.0, "Te": 25.0}, "method": "One cell of this glass, which learned potentials quenched from the melt and DFT then relaxed. One cell's values scatter about the glass's. The melts were cooled under a load, which was chosen to bring six trial glasses near their measured densities. So fast a quench leaves more disorder than a real glass has, and the composition may really crystallise or unmix. VASP then calculated the cells in r²SCAN+rVV10 at one k-point, without spin. A cell counts as relaxed if no force is over 0.15 eV/Å. A learned potential proposes how the ions follow a strain or a field, and directions in which it slides are pinned. That can leave one cell's modulus a fifth too high. The moduli are Voigt's averages, an upper bound. Neighbours are counted within 0.4 Å of the sum of their covalent radii but not across four-membered rings, and their means are over the atoms. The mean bond length averages each kind of bond's median. The formation energy is from the elements' crystals and molecules, whose runs had their own cutoff and k-meshes, with no correction. The electrons' responses are plain r²SCAN's. The spectrum is of independent electrons on a finer mesh, with the empty bands raised by HSE06's shift. Tauc's line is fitted where α is 100,000 to 400,000 per cm. The index is at 1550 nm, from that spectrum alone. The index leaves out the defects' absorption, below the Tauc gap or under 0.25 eV in r²SCAN. A nearly gapless cell's index can be a fifth from the others'.", "check_against_measurements": {"summary": "Against measurements on chalcogenide films and glasses, this method's mean error, and its root-mean-square error in a change, were: density 3% low and 4% (32 cases, and 1 with no value); Young's modulus 14% low and 20% (32 cases); index 7% high and 11% (18 cases); dielectric constant κ 4% high and 24% (8 cases, and 2 with no value); Tauc gap 22% low and 29% (27 cases). Over amorphous materials of all sorts, they were 1% high and 2% for 50 bond lengths, and 1% high and 13% for 53 coordination numbers. Between like materials the Tauc gap did no better than predicting no change. There were too few cases to judge dielectric constant κ. No formation energy or thermal conductivity was compared.", "properties": {"density": {"bar": "met", "least_change_taken_as_resolved": "10%"}, "Young's modulus": {"bar": "missed, with an error in a change of 20%, against a bar of 13% and 44% for predicting no change", "least_change_taken_as_resolved": "22%"}, "refractive index": {"bar": "missed, with an error in a change of 11%, against a bar of 3.5% and 22% for predicting no change", "least_change_taken_as_resolved": "13%"}, "mean bond length": {"bar": "missed, with an error in a change of 2.7% among films, against a bar of 2% and 22% for predicting no change", "least_change_taken_as_resolved": "4%"}, "mean coordination number": {"bar": "missed, with an error in a change of 13% (15% among films), against a bar of 10% and 69% for predicting no change", "least_change_taken_as_resolved": "17%"}}, "failed": {"Tauc gap, between like materials": "an error in a change of 29%, against a bar of 9% and 24% for predicting no change"}}, "atoms_in_the_cell": {"As": 32, "Se": 43, "Te": 25}, "density_g_per_cm3": 4.84, "youngs_modulus_gpa": 17.058, "mean_coordination": 2.34, "mean_bond_length_angstrom": 2.52, "formation_energy_ev_per_atom": 0.013, "static_dielectric_constant": 17.071, "refractive_index": 3.3, "tauc_gap_ev": 1.106, "bulk_modulus_gpa": 13.567, "shear_modulus_gpa": 6.61, "electronic_dielectric_constant": 10.114, "hse06_gap_between_levels_at_gamma_ev": 1.232, "failures": [], "structure_from_the_learned_potential": {"cubic_cell_side_angstrom": 14.551, "positions_angstrom": {"As": [[7.75, 6.754, 2.515], [0.616, 0.192, 2.011], [7.79, 2.949, 7.169], [1.947, 4.931, 13.329], [6.532, 10.133, 3.582], [7.474, 8.038, 13.718], [9.312, 4.102, 4.345], [3.586, 14.242, 8.865], [9.518, 3.639, 11.01], [13.649, 3.967, 11.377], [7.256, 4.564, 14.159], [2.042, 14.283, 11.996], [1.685, 5.201, 8.034], [0.309, 2.024, 7.73], [11.416, 0.949, 1.06], [6.109, 0.862, 13.389], [12.173, 4.577, 8.206], [2.226, 8.957, 8.594], [13.244, 11.27, 10.393], [12.703, 2.657, 3.628], [1.729, 4.499, 2.642], [0.167, 9.288, 5.484], [11.457, 8.883, 1.233], [6.312, 13.834, 2.122], [1.752, 11.303, 7.882], [2.786, 10.349, 11.819], [8.677, 0.28, 11.485], [12.02, 13.459, 10.291], [4.443, 1.982, 6.169], [0.035, 11.925, 3.694], [9.624, 10.994, 9.39], [7.313, 11.953, 6.769]], "Se": [[9.602, 1.582, 9.709], [0.303, 7.973, 7.534], [11.284, 6.457, 1.404], [2.35, 6.054, 0.883], [13.745, 13.159, 5.583], [1.761, 6.363, 4.177], [7.699, 7.795, 10.085], [9.926, 2.563, 6.096], [9.241, 1.755, 0.269], [0.282, 3.866, 6.257], [11.06, 0.879, 3.41], [10.662, 12.944, 8.389], [8.923, 6.106, 13.307], [1.3, 14.117, 9.72], [4.169, 1.44, 3.819], [2.949, 8.899, 13.692], [13.386, 5.833, 9.87], [3.435, 6.023, 10.011], [0.181, 1.405, 4.037], [5.509, 10.852, 5.637], [1.41, 12.123, 12.972], [11.458, 3.639, 12.438], [8.403, 8.752, 1.314], [14.161, 5.443, 13.258], [7.063, 4.282, 5.198], [5.963, 6.083, 0.997], [10.435, 13.25, 12.097], [1.94, 3.076, 9.17], [5.37, 4.747, 12.647], [8.649, 9.803, 12.494], [2.015, 13.217, 3.257], [6.594, 0.877, 6.685], [1.166, 8.92, 10.786], [6.316, 7.771, 4.159], [12.663, 2.323, 8.89], [9.917, 5.036, 9.132], [3.996, 11.863, 8.65], [2.244, 10.499, 5.647], [2.972, 0.107, 6.572], [11.61, 9.638, 9.741], [13.513, 12.949, 1.771], [12.703, 3.056, 1.261], [7.217, 13.634, 10.018]], "Te": [[8.965, 9.92, 7.04], [13.575, 6.474, 2.596], [4.288, 14.298, 0.434], [13.058, 10.971, 6.761], [4.256, 3.661, 2.561], [12.634, 6.386, 5.307], [7.656, 12.453, 0.312], [7.567, 1.688, 2.173], [5.177, 2.434, 11.522], [5.097, 10.132, 14.403], [10.149, 11.271, 3.896], [9.956, 6.57, 5.271], [10.213, 12.409, 1.378], [13.244, 10.971, 13.071], [11.298, 8.885, 13.155], [3.602, 5.593, 6.157], [2.042, 2.488, 14.441], [14.154, 8.945, 1.289], [4.262, 10.722, 2.419], [5.299, 5.166, 8.573], [6.287, 9.768, 11.003], [5.553, 13.264, 11.979], [8.628, 13.374, 4.982], [6.766, 7.464, 7.78], [0.055, 1.122, 13.063]]}}, "structure_relaxed_by_dft": {"cubic_cell_side_angstrom": 14.553, "positions_angstrom": {"As": [[7.815, 6.759, 2.464], [0.765, 0.413, 2.169], [7.814, 2.84, 7.193], [1.904, 4.995, 13.161], [6.565, 9.969, 3.758], [7.157, 8.176, 13.747], [9.407, 4.073, 4.447], [3.54, 14.32, 8.905], [9.446, 3.496, 11.042], [13.549, 3.958, 11.378], [7.377, 4.67, 13.925], [2.043, 14.334, 11.949], [1.617, 5.28, 8.011], [0.362, 2.089, 7.839], [11.394, 0.87, 1.02], [6.114, 1.046, 13.325], [12.142, 4.491, 8.147], [2.264, 9.076, 8.554], [13.356, 11.264, 10.62], [12.656, 2.679, 3.641], [1.802, 4.497, 2.525], [0.303, 9.299, 5.416], [11.395, 8.88, 1.199], [6.403, 13.912, 2.079], [1.738, 11.43, 7.816], [2.797, 10.452, 11.861], [8.633, 0.13, 11.514], [12.072, 13.457, 10.406], [4.531, 1.908, 6.158], [0.059, 12.029, 3.63], [9.805, 10.96, 9.456], [7.422, 11.856, 6.911]], "Se": [[9.595, 1.428, 9.744], [0.372, 7.982, 7.506], [11.197, 6.454, 1.269], [2.383, 6.054, 0.732], [13.688, 13.153, 5.578], [1.675, 6.42, 3.981], [7.739, 7.157, 9.973], [9.996, 2.492, 6.187], [9.272, 1.829, 0.262], [0.085, 4.082, 6.48], [11.081, 0.837, 3.374], [10.843, 12.884, 8.42], [8.789, 6.44, 13.034], [1.226, 14.161, 9.675], [4.19, 1.441, 3.783], [2.918, 8.987, 13.76], [13.276, 5.804, 9.853], [3.755, 6.382, 9.926], [0.119, 1.478, 4.241], [5.596, 10.715, 5.859], [1.432, 12.191, 12.961], [11.372, 3.612, 12.486], [8.369, 8.828, 1.348], [14.101, 5.439, 13.247], [7.102, 4.114, 5.171], [6.057, 5.962, 0.961], [10.423, 13.141, 12.143], [2.03, 3.14, 9.239], [5.376, 4.819, 12.554], [7.655, 9.997, 12.226], [2.075, 13.337, 3.415], [6.616, 0.739, 6.715], [1.226, 8.96, 10.767], [6.185, 7.601, 4.092], [12.698, 2.26, 8.935], [9.857, 4.841, 9.138], [3.973, 11.942, 8.757], [2.345, 10.554, 5.619], [2.992, 0.107, 6.585], [11.782, 9.607, 9.876], [13.708, 13.212, 1.71], [12.862, 2.912, 1.271], [7.139, 13.341, 10.198]], "Te": [[9.135, 9.837, 7.131], [13.535, 6.402, 2.336], [4.332, 14.473, 0.473], [13.21, 10.9, 6.759], [4.354, 3.709, 2.605], [12.725, 6.559, 5.083], [7.77, 12.547, 0.275], [7.613, 1.76, 2.162], [5.176, 2.529, 11.419], [4.977, 10.302, 0.056], [10.21, 11.165, 3.925], [10.029, 6.597, 5.319], [10.282, 12.479, 1.513], [13.08, 11.061, 13.311], [10.905, 9.351, 13.225], [3.453, 5.605, 6.063], [2.094, 2.584, 14.298], [14.103, 8.881, 0.99], [4.344, 10.887, 2.649], [5.257, 5.183, 8.315], [5.823, 8.529, 11.013], [5.495, 13.289, 12.28], [8.662, 13.224, 5.044], [6.991, 7.306, 7.551], [0.089, 1.105, 13.122]]}}, "run_times": ["melt and quench on a learned NEP in LAMMPS, and an anneal on PET-MAD-S 1.6, 6 runs (100 atoms): 900 to 1,606 s each on 4 vCPUs (AMD EPYC).", "r²SCAN+rVV10 relaxation in VASP, 6 runs (100 atoms): 725 to 2,172 s each on 16 vCPUs (AMD EPYC, Intel Xeon).", "r²SCAN response to a field in VASP, with no result, 2 runs: 65 to 121 s each on 16 vCPUs (AMD EPYC, Intel Xeon).", "r²SCAN+rVV10 elastic constants in VASP, with no result: 863 s on 16 vCPUs (Intel Xeon).", "HSE06 levels in VASP, 4 runs (100 atoms): 181 to 607 s each on 16 vCPUs (AMD EPYC, Intel Xeon).", "r²SCAN optical spectrum in VASP, 4 runs (100 atoms): 462 to 803 s each on 16 vCPUs (AMD EPYC).", "r²SCAN response to a field in VASP, 2 runs (100 atoms): 1,905 to 2,498 s each on 16 vCPUs (AMD EPYC).", "r²SCAN+rVV10 force constants in VASP, 2 runs (100 atoms): 461 to 490 s each on 16 vCPUs (AMD EPYC).", "r²SCAN+rVV10 elastic constants in VASP, 5 runs (100 atoms): 676 to 1,705 s each on 16 vCPUs (AMD EPYC)."]}